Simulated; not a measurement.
{"formula": "Tl2PbVCl6", "space_group": "P-1", "property": "magnetic ground state among collinear orders", "method": {"name": "r²SCAN+U+rVV10 (U = 1 eV on V)", "program": "dft", "known_error": "On oxides and halides with a U in our tests, it told rightly whether a magnet has a net moment or is an antiferromagnet in 158 of 184, missed measured ordered moments by 0.3 μB on average, and gave an order to 10 of 11 that really have none. Its competing phases and elements may have used any of our builds. Put on one zero, their energies agreed within 0.13 meV per atom in nine of ten, but about one magnetic run in fifty ended in another state."}, "notes": ["The moments are spins alone, and a site's is that within a sphere whose radius is about 0.4 of its atom's shortest bond.", "The values with spin–orbit coupling rest on a further run, with no atom moved and the spins started along c. All the others leave it out.", "In our tests on five chlorides and bromides, the gap in r²SCAN with a U was up to 1.5 eV too narrow.", "With spin–orbit coupling a gap in r²SCAN+U+rVV10 is usually too narrow, so it needn't be nearer the real one than the gap without."], "caution": "Some of these results are doubtful; see the notes after them.", "structure": {"cell": {"a": 7.148, "b": 7.296, "c": 7.256, "alpha": 62.47, "beta": 60.59, "gamma": 62.64}, "sites": [["Tl", "2i", 0.2425, 0.2709, 0.2571], ["Pb", "1a", 0, 0, 0], ["V", "1h", 0.5, 0.5, 0.5], ["Cl", "2i", 0.2153, 0.6938, 0.3154], ["Cl", "2i", 0.2198, 0.6579, 0.8076], ["Cl", "2i", 0.3601, 0.1794, 0.6971]], "relaxed_in": "r²SCAN+U+rVV10 (U = 1 eV on V)", "starting_structure": "a calculated one from the Alexandria database"}, "values": {"magnetic_order": "antiferromagnetic", "kind_of_order_is_decided_in_this_method": false, "net_moment_μB_per_formula_unit": 0.0, "site_moments_μB": {"V": [2.48, -2.48]}, "with_spin_orbit": {"sizes_of_spin_moments_μB": {"V": 2.47}}, "without_it_on_the_same_k_points": {"sizes_of_spin_moments_μB": {"V": 2.48}}, "list_of_orders": [{"order": "the ground state's order (spins opposed in none of the V–V pairs at 7.15 Å, all at 7.26 Å and none at 7.30 Å)", "energy_meV_per_magnetic_atom": -0.4}, {"order": "spins opposed in none of the V–V pairs at 7.15 Å, none at 7.26 Å and all at 7.30 Å", "energy_meV_per_magnetic_atom": -0.3}, {"order": "spins opposed in none of the V–V pairs at 7.15 Å, all at 7.26 Å and all at 7.30 Å", "energy_meV_per_magnetic_atom": -0.3}, {"order": "spins opposed in all of the V–V pairs at 7.15 Å, half at 7.26 Å and all at 7.30 Å", "energy_meV_per_magnetic_atom": -0.2}, {"order": "parallel spins", "energy_meV_per_magnetic_atom": 0}]}, "ground_state": {"method": "r²SCAN+U+rVV10", "program": "dft", "energy_above_hull_meV_per_atom": 46}, "notes_on_the_results": {"notes": ["By their coarse meshes of k-points, the list's energies can be several meV off.", "The magnetic order is undecided, since the lowest states are too close to rank with confidence. One of them has a net moment of 3.0 μB per formula unit, and the values are for another. Spins are parallel out to 7.15 Å, and opposed in all of the V–V pairs at 7.26 Å and in none at 7.30 Å. The spins form alternating (001) layers, 6.0 Å apart. With its spins parallel, the net moment is 3.00 μB per formula unit, which counts the spin outside the spheres too. The spins lie 7.1 Å or more apart and hardly couple, so they would be paramagnetic at all but the lowest temperatures.", "This is the lowest state found from nine collinear starts. The list's distances and energies, per V, are from rougher runs with fewer k-points, on the structure relaxed from parallel spins. With the full k-points, and relaxed only where that promised a gain, this state lies 0.4 meV per V below parallel spins. Relaxing this order promised next to no gain, so its structure is the one to which the parallel start relaxed. The gap depends on the order: in r²SCAN+U+rVV10 and on the same k-points, another state, with a net moment of 3.0 μB per formula unit, has a gap that is 0.16 eV narrower. The list leaves out further states, from 0.0 up."]}}